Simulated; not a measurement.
{"formula": "BaGaSb3", "space_group": "Cc", "property": "effective masses", "method": {"name": "r²SCAN+rVV10 without spin–orbit coupling or phonons, as the bare bands' conductivity masses, averaged over each edge's carriers at 300 K", "program": "The DFT code and BoltzTraP2 26.3.1", "known_error": "In our tests against HSE06 with spin–orbit coupling, r²SCAN's mean masses were 8% off for the electrons of 12 semiconductors and 13% off for the holes of nine, which were mostly too light."}, "notes": ["A carrier's mass is the harmonic mean over directions.", "The distance to the next band is the least at one k-point, among the states within 0.1 eV of the edge.", "Spin–orbit coupling on its heavy atoms can change the masses markedly.", "Coordinates of k are in the reciprocal axes of the conventional cell.", "The remaining notes are on the crystal's structure and ground state.", "Without spin–orbit coupling, a narrow gap in r²SCAN+rVV10 of a compound of Sb, Te, Hg or Tl can be too wide as well as too narrow."], "caution": "Some of these results are doubtful; see the notes after them.", "values": {"electron_mass_mₑ": 0.42, "electron_masses_by_direction_mₑ": {"at 17° from [10−1]": 0.37, "along b": 0.41, "at 20° from [101]": 0.51}, "electron_density_of_states_mass_mₑ": 0.63, "effective_density_of_conduction_states_at_300_K_per_cm3": 1.3e+19, "conduction_bottom_at": "near k = (0, 0.76, 0)", "distance_to_the_next_conduction_band_eV": 0.11, "hole_mass_mₑ": 0.54, "hole_masses_by_direction_mₑ": {"at 2° from [10−1]": 0.35, "along b": 0.51, "along [101]": 1.3}, "hole_density_of_states_mass_mₑ": 0.98, "effective_density_of_valence_states_at_300_K_per_cm3": 2.4e+19, "valence_top_at": "Γ", "distance_to_the_next_valence_band_eV": 0.19}, "structure": {"cell": {"a": 8.126, "b": 9.733, "c": 8.596, "beta": 92.48}, "sites": [["Ba", "4a", 0, 0.1475, 0], ["Ga", "4a", 0.0373, 0.4833, 0.5613], ["Sb", "4a", 0.2956, 0.3663, 0.1441], ["Sb", "4a", 0.3366, 0.0142, 0.3013], ["Sb", "4a", 0.4886, 0.2541, 0.9053]], "relaxed_in": "r²SCAN+rVV10", "starting_structure": "a calculated one from the Alexandria database"}, "ground_state": {"method": "r²SCAN+rVV10", "program": "dft", "energy_above_hull_meV_per_atom": 114, "magnetic_order": "none"}, "notes_on_the_results": {"notes": ["With spin–orbit coupling the valence top is at a point near k = (0.06, 0.77, −0.09), so the holes' masses may differ from these."]}, "run_times": {"this_property": ["r²SCAN+rVV10 single point with band energies, 6 runs (10 atoms, 75 k-points): from 12 s (bands at 48 k-points) to 38 s (bands at 320 k-points) on 16 vCPUs, summing to 2.6 min.", "BoltzTraP2, band interpolation and Boltzmann transport (10 atoms, 5 bands, 813 irreducible k-points): 28 s on 4 vCPUs (AMD EPYC).", "Together these used 43 vCPU-minutes."]}}